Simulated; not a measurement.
{"formula": "Na2CoU2(C2O4)6·4H2O", "space_group": "P-1", "property": "orbital make-up of the electronic states", "method": {"name": "r²SCAN+U (U = 2.3 eV on Co and 1 eV on uranium), with Löwdin's projections of the states", "program": "dft", "known_error": "We haven't tested it with a U on an f shell, and without a U another choice of orbitals often changes a share by 10 to 60% of itself, and typically moves a centre by 0.1 eV, or by 0.3 for an early metal's d and 0.7 for a metal's p."}, "notes": ["The DFT code projects the states on free atoms' orbitals, made orthogonal by Löwdin's method, and our own script averages over energy, so counts and shares are approximate.", "A shell's centre is the mean energy of the middle 80% of its filled states, over all its element's atoms, and its marks are the means around their 10% and 90% points. Its count includes its share of the bonds, so a formally empty shell has one too.", "Energies are from the valence-band top, and states are counted down to −12 eV. A shell may have gaps between its marks, so its centre is a mean and needn't be a level. Weight in a distant band can pull a mark far out, and the centre too.", "The U lowers the filled states of the shell that it acts on and raises the empty ones, so these figures depend on its size.", "In reality the 5f states of U are much changed by spin–orbit coupling and by correlation, which are left out, so their figures are only a rough guide.", "The shares of the highest filled and the lowest empty state are means over any states that are degenerate with them. Those within 0.3 eV can differ, since a flatter band nearby can outweigh that state.", "The rest of the states lies in shells that aren't named, such as most elements' outer s, or in no orbital, as between the atoms. Most metals' empty p shells aren't projected on, so their neighbours' counts and shares take in part of that weight.", "The d shell of U is wide enough to take in part of the neighbours' states, so its weight in the filled states can be too high.", "The remaining notes are on the crystal's structure and ground state.", "The ground state's moments on uranium are the spins alone, without the orbital moments that spin–orbit coupling brings. The real moments on uranium, and their order, may be quite different, or they may vanish.", "In our tests on oxides, the gap in r²SCAN with a U missed measured ones by 0.5 eV on average, and was about as often too wide as too narrow.", "With spin–orbit coupling a gap in r²SCAN+U is usually too narrow, so it needn't be nearer the real one than the gap without.", "r²SCAN+U can choose the wrong magnetic order, or give one to a crystal that really has none."], "caution": "Some of these results are doubtful; see the notes after them.", "structure": {"cell": {"a": 6.458, "b": 7.827, "c": 12.785, "alpha": 76.56, "beta": 85.22, "gamma": 68.55}, "sites": [["Na", "2i", 0.2537, 0.8292, 0.2876], ["Co", "1a", 0, 0, 0], ["U", "2i", 0.2644, 0.3327, 0.3029], ["H", "2i", 0.1484, 0.1998, 0.8294], ["H", "2i", 0.2523, 0.989, 0.8186], ["H", "2i", 0.3205, 0.0512, 0.097], ["H", "2i", 0.4188, 0.8456, 0.0754], ["C", "2i", 0.0253, 0.5905, 0.4787], ["C", "2i", 0.1885, 0.7591, 0.7272], ["C", "2i", 0.1963, 0.589, 0.0597], ["C", "2i", 0.282, 0.5528, 0.7197], ["C", "2i", 0.3079, 0.3869, 0.0414], ["C", "2i", 0.4724, 0.9306, 0.4751], ["O", "2i", 0.0188, 0.1629, 0.2709], ["O", "2i", 0.0443, 0.2847, 0.4682], ["O", "2i", 0.1349, 0.5977, 0.3927], ["O", "2i", 0.1346, 0.7237, 0.9814], ["O", "2i", 0.1449, 0.4732, 0.7228], ["O", "2i", 0.1996, 0.071, 0.8702], ["O", "2i", 0.1757, 0.5992, 0.1577], ["O", "2i", 0.2848, 0.9391, 0.099], ["O", "2i", 0.3277, 0.2605, 0.1284], ["O", "2i", 0.3283, 0.8343, 0.7319], ["O", "2i", 0.3683, 0.3593, 0.9513], ["O", "2i", 0.3875, 0.9947, 0.3822], ["O", "2i", 0.4861, 0.2324, 0.4708], ["O", "2i", 0.4892, 0.4806, 0.7114]], "relaxed_in": "r²SCAN+U (U = 2.3 eV on Co and 1 eV on uranium)", "starting_structure": "a measured one from the Crystallography Open Database"}, "values": {"filled_shells": {"Co 3d": {"electrons_per_atom": 7.2, "centre_eV": -2.65, "lower_mark_eV": -5.6, "upper_mark_eV": -0.8}, "U 6d": {"electrons_per_atom": 1.4, "centre_eV": -5.72, "lower_mark_eV": -8.7, "upper_mark_eV": -2.2}, "U 5f": {"electrons_per_atom": 2.6, "centre_eV": -0.72, "lower_mark_eV": -4.2, "upper_mark_eV": -0.1}, "H 1s": {"electrons_per_atom": 0.4, "centre_eV": -8.07, "lower_mark_eV": -8.9, "upper_mark_eV": -4.9}, "C 2p": {"electrons_per_atom": 1.9, "centre_eV": -7.31, "lower_mark_eV": -11.6, "upper_mark_eV": -3.6}, "O 2p": {"electrons_per_atom": 4.7, "centre_eV": -4.36, "lower_mark_eV": -8.2, "upper_mark_eV": -1.7}}, "shares_within_0.3_eV_of_the_valence_band_top_percent": {"U 5f": 88, "O 2p": 9, "C 2p": 1, "the rest": 1}, "shares_within_0.3_eV_of_the_conduction_band_bottom_percent": {"U 5f": 92, "O 2p": 4, "C 2p": 2, "U 6d": 1, "the rest": 1}, "shares_of_the_highest_filled_state_percent": {"U 5f": 83, "O 2p": 14, "C 2p": 1, "U 6d": 1, "the rest": 1}, "shares_of_the_lowest_empty_state_percent": {"U 5f": 93, "O 2p": 3, "U 6d": 1, "C 2p": 1, "the rest": 1}, "other_spins_edge_below_the_valence_band_top_eV": 0.73, "other_spins_edge_above_the_conduction_band_bottom_eV": 0.81, "top_and_bottom_have_opposite_spins": false}, "ground_state": {"method": "r²SCAN+U", "program": "dft", "energy_above_hull_meV_per_atom": 46, "magnetic_order": "ferromagnetic", "kind_of_order_is_decided_in_this_method": false}, "notes_on_the_results": {"notes": ["What a shell has below the lowest energy that is counted, as in the 2s bands of N, O and F, is left out, so its count can be short. That limit may run through a band here, so the marks and centres of C 2p may depend on it.", "The remaining notes are on the crystal's structure and ground state.", "The magnetic order is undecided, since the lowest states are too close to rank with confidence.", "The gap depends on the order: in r²SCAN+U and on the same k-points, another state, with opposed spins and no net moment, has a gap that is 0.09 eV wider.", "The electrons with a U may settle in several states, and this is the lowest that a search found in this cell.", "The ground state's band edges weren't searched for again with spin–orbit coupling, so its gap with that may be too wide."]}, "run_times": {"this_property": ["r²SCAN+U single point with density of states (53 atoms, 48 k-points, 360-point k-mesh for the density of states, spin-polarised): 7.8 min on 16 vCPUs (AMD EPYC)."]}}